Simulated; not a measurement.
{"film": "amorphous In–Ga–Zn oxide (In:Ga:Zn = 2:1:3)", "defect": "one H in an oxygen vacancy", "method": "Plane-wave PAW DFT in VASP 6.6.1, with the potentials In_d, Ga_d_GW, Zn, O and H, at 450 eV, in a periodic amorphous cell of about 72 metal atoms, made self-consistent at the one k-point (¼, ¼, ¼). Each run begins with a rough one in PBEsol, which in a charged cell gives a BRMIX warning, as it starts from neutral atoms. Every run is a single point at a structure that r²SCAN relaxed in our DFT code, in a cell that a learned potential had quenched. A defect's structure is a minimum from a search about one site. It needn't be the lowest there, nor its charge the stable one. The cell has one defect for about 100 O, and a uniform background cancels any charge. Its O are matched to the perfect film's by the least movement, which also names any vacant site, and a distance from the defect is from the nearest of that site and its H. r²SCAN and LAK are meta-GGAs, and HSE06 is a screened hybrid. A quadrupole coupling, as NMR sees it, is C_Q = eQV_zz/h, where V_zz is the largest principal value in size of the electric field gradient at the nucleus, with the atoms at rest and no spin. η is that tensor's asymmetry, from 0 to 1, and near 1 the sign of C_Q means little. Q is 2.85783 for ²H, −25.58 for ¹⁷O, 772 for ¹¹⁵In, 107 for ⁷¹Ga and 122 for ⁶⁷Zn, in mb (Pyykkö, Mol. Phys. 116, 1328, 2018), the last good to 8%. The cores are frozen, so their polarisation is left out. The atoms described are any H, any hydroxyl's O, the nearest metal to any H on metal and, where electrons are trapped, the nearby metal or pair of metals whose spheres gain most s electrons in r²SCAN. Beside an H, those must also match the metals that hold the electrons in our DFT code. If that leaves no O or no metal, the most changed one is added, which is that within 4 Å whose 1s level the defect moves most, up or down. In, Ga and Zn count as bonded to O within 2.65, 2.35 and 2.5 Å, and to H within 2.45, 2.2 and 2.25, and H to O within 1.3.", "film's_making": "The film is modelled by 7 cubic, periodic and stoichiometric cells of 162 atoms, with no surface and no hydrogen of their own. A learned potential cooled each from a melt, at 10 K/ps from 1,900 to 700 K, at no pressure. 3 more of this film's cells were dropped for beginning to crystallise. r²SCAN relaxed the cells to zero pressure, though a cube keeps a shear stress of about 1 GPa, and aged them: it put a vacancy (neutral, and +2) or a proton at each O, or a hydride beside each metal atom, relaxed, undid that and relaxed again, and kept any form that was over 0.04 eV lower with no O–O or metal–metal bond. A wider search can still find lower ones. A sputtered or ALD film isn't made so, and its structure may differ.", "known_errors": "Against PySCF's r²SCAN with all electrons in 11 small molecules, the gradients at In, Ga and Zn were on average 10 to 12% too small with the usual potentials, and 2 to 4% with semicore ones, which free the next s and p shells. With either they were about 4% too small at O, and 3% too large at H. In four cells of amorphous InGaZnO₄, semicore potentials raised In's by 10%, Ga's by 9% and Zn's by 4%. No value here is corrected for that. In five defects' cells with the usual potentials, a cutoff of 600 eV or four k-points moved an element's in r²SCAN by under 1% on average. No larger cell was tried, and no second code has repeated a film.", "lab_check": "Against seven measured couplings of Zn, Ga and O in crystalline oxides and hydroxides, r²SCAN's median miss was 20%, which misses our bar of 15%, LAK's 20% and HSE06's 18%. r²SCAN's were 20 to 26% too small at three Ga, 43% at the one Zn, and up to 17% too large at three O. With semicore potentials, which we tried afterwards, its median miss was 18%. We found none at In or H, or in a film.", "series": "Quadrupole couplings: single H atoms in oxygen vacancies in amorphous In–Ga–Zn oxide (In:Ga:Zn = 2:1:3)", "cell": {"name": "cell 6, site 121", "atoms_with_no_defect": "In24 Ga12 Zn36 O90", "side_Å": 12.56, "film's_density_g/cm³": 6.06}, "charge": "+1", "hydrogen_is": "H on metal", "metals_about_the_vacant_site_in_the_perfect_film": "In2Ga", "atoms_within_4_Å_of_the_defect_or_described_below,_by_their_numbers_in_this_cell,_xyz_in_Å": "the vacant site: -0.06 0.07 0.36; H 161: 0.00 0.00 0.00; In 1: -0.42 1.72 -0.86; In 12: 1.09 -1.55 -0.73; O 103: -1.24 0.32 -2.31; Ga 27: -0.39 0.40 3.04; O 138: 1.66 -0.15 -2.23; O 89: -0.83 -1.38 2.66; O 86: -1.82 1.23 2.25; O 104: 2.78 -0.53 0.32; O 96: 1.47 2.47 -0.19; O 113: -2.84 -0.73 0.04; Ga 31: -2.19 -1.16 -1.64; Zn 47: -2.14 -1.93 1.31; O 151: -0.93 -2.55 -1.62; Zn 70: 2.76 1.24 -0.98; O 85: 1.12 -2.82 1.00; O 156: 1.46 -0.01 3.16; O 125: -2.14 2.54 -0.07; Zn 69: 1.30 -1.93 2.74; Zn 41: 3.06 0.31 2.06; In 21: -3.50 1.15 0.89; O 77: 0.41 3.00 2.58; Ga 30: 1.83 3.11 1.49; In 7: 0.43 -0.43 -3.92", "about_this_form": ["The film doesn't go back once this defect is undone, so its changes include a lasting rearrangement."], "nuclei": [{"nucleus": "²H of atom 161", "is": "an H on metal", "neighbours_(and_how_many_O_each_metal_has)": "In at 1.97 Å (4 O), In at 2.03 Å (5 O); nearest O at 2.64 and 2.78 Å", "C_Q_MHz": {"r²SCAN": 0.038, "LAK": 0.039, "HSE06": 0.04}, "η": {"r²SCAN": 0.32, "LAK": 0.31, "HSE06": 0.32}}, {"nucleus": "¹⁷O of atom 89", "is": "the most changed O within 4 Å", "neighbours_(and_how_many_O_each_metal_has)": "Ga at 1.87 Å (4 O), Zn at 1.96 Å (4 O), In at 2.12 Å (5 O), Zn at 2.20 Å (5 O)", "from_the_defect_Å": 2.83, "in_the_perfect_film": "Zn at 1.94 Å (4 O), Ga at 2.01 Å (5 O), In at 2.11 Å (5 O), Zn at 2.14 Å (5 O)", "moved_from_there_Å": 0.04, "in_the_perfect_film_in_r²SCAN": {"C_Q_MHz": 3.99, "η": 0.92}, "C_Q_MHz": {"r²SCAN": -4.03, "LAK": -3.81, "HSE06": -4.23}, "η": {"r²SCAN": 0.82, "LAK": 0.84, "HSE06": 0.78}}, {"nucleus": "¹¹⁵In of atom 1", "is": "the nearest metal to an H on metal", "neighbours": "O at 2.07, 2.14, 2.17 and 2.23 Å; H at 1.97 Å; nearest metal Zn at 3.22 Å", "from_the_defect_Å": 1.97, "in_the_perfect_film": "O at 2.09, 2.09, 2.13, 2.20 and 2.22 Å; nearest metal Zn at 3.21 Å", "moved_from_there_Å": 0.06, "in_the_perfect_film_in_r²SCAN": {"C_Q_MHz": 224, "η": 0.91}, "C_Q_MHz": {"r²SCAN": 224, "LAK": 220, "HSE06": 236}, "η": {"r²SCAN": 0.18, "LAK": 0.18, "HSE06": 0.18}}], "other_atoms_within_4_Å": {"columns": "the atom (and its neighbours), its distance from the defect in Å, C_Q in MHz in the perfect film in r²SCAN, the same here in r²SCAN, LAK and HSE06, and η here in r²SCAN", "rows": ["In 12 (5 O and 1 H, was 6 O) 2.03 208 -199 -197 -211 0.98", "O 103 (In2GaZn) 2.64 -3.27 -3.28 -3.20 -3.39 0.32", "Ga 27 (4 O, was 5 O) 2.72 -12.5 38.9 39.0 40.1 0.17", "O 138 (In2Zn2) 2.78 2.93 3.29 3.06 3.51 0.40", "O 86 (In2GaZn) 2.83 4.04 -3.38 -3.25 -3.49 0.11", "O 104 (InGaZn2) 2.85 1.97 2.06 2.01 -2.16 0.95", "O 96 (InGaZn2) 2.88 -2.44 -3.24 -3.06 -3.42 0.98", "O 113 (InGaZn) 2.91 5.09 5.41 5.11 5.56 0.25", "Ga 31 (4 O) 2.97 10.0 10.5 10.5 10.8 0.30", "Zn 47 (4 O) 3.04 27.7 24.0 24.5 24.5 0.89", "O 151 (InGaZn2) 3.16 -2.63 2.65 2.55 2.81 0.95", "Zn 70 (5 O) 3.18 27.2 25.0 25.5 25.2 0.82", "O 85 (InGaZn2) 3.19 1.69 1.59 1.58 1.64 0.59", "O 156 (GaZn3) 3.19 -3.16 -3.15 -3.05 -3.25 0.44", "O 125 (In3Zn) 3.26 2.30 -3.27 -3.11 -3.39 0.28", "Zn 69 (5 O) 3.39 9.8 10.9 11.1 11.4 0.70", "Zn 41 (4 O) 3.56 23.7 22.1 22.6 22.2 0.46", "In 21 (6 O) 3.65 160 149 148 154 0.66", "O 77 (InGa2) 3.71 5.00 4.87 4.59 5.07 0.22", "Ga 30 (4 O) 3.75 17.1 13.6 13.7 14.2 0.47", "In 7 (6 O) 3.97 360 360 358 378 0.62"]}, "run_times": ["r²SCAN ground state, with core levels and field gradients, in VASP, 2 runs (162 atoms): 513 to 612 s each on 16 vCPUs (Intel Xeon).", "LAK ground state, with core levels and field gradients, in VASP (162 atoms): 590 s on 16 vCPUs (Intel Xeon).", "HSE06 ground state, with core levels and field gradients, in VASP (162 atoms): 4,531 s on 16 vCPUs (Intel Xeon)."]}